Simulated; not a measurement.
{"formula": "Co3InSnS2", "space_group": "R-3m", "property": "Mössbauer parameters", "of": {"nucleus": "119Sn"}, "method": {"name": "r²SCAN", "program": "dft", "known_error": "In our tests its isomer shifts missed 27 measured ones by 0.12 mm/s on average, and its splittings were typically a quarter off, and too large for tin(II)."}, "notes": ["The parameters are for atoms at rest. Velocities are for the γ ray of 23.87 keV. The splitting has the sign of eQVzz, for the excited level's tabulated quadrupole moment Q of −132 mb (Stone, IAEA, INDC(NDS)-0833, 2021).", "The isomer shift is against CaSnO₃ or SnO₂, from the density at the nucleus by a straight line that is fitted to the measured shifts of 27 sites. How well it ranks similar crystals hasn't been tested.", "Spin–orbit coupling is left out, which can move the gradients at and beside In and Sn. In our tests it moved some heavy elements' by next to nothing, and Bi's in Bi₂Se₃ by over half.", "The remaining notes are on the crystal's structure and ground state.", "A crystal with this formula and space group has been made, but this one began from another, predicted structure, and needn't have the same arrangement of atoms.", "r²SCAN puts the magnetic metals Cr, Fe and Co too low in energy beside many of their compounds, so this crystal's energy above the hull may be too high."], "values": {"sites": {"Sn": {"isomer_shift_mm_per_s": 2.05, "quadrupole_splitting_mm_per_s": 2.49, "Vzz_1e21_V_per_m2": -30.1, "asymmetry": 0, "Vzz_axis": "along c"}}}, "structure": {"cell": {"a": 5.336, "c": 13.134}, "sites": [["Co", "9d", 0.5, 0, 0.5], ["In", "3b", 0, 0, 0.5], ["Sn", "3a", 0, 0, 0], ["S", "6c", 0, 0, 0.2787]], "relaxed_in": "r²SCAN", "starting_structure": "a calculated one from the Open Quantum Materials Database"}, "ground_state": {"method": "r²SCAN", "program": "dft", "energy_above_hull_meV_per_atom": 62, "magnetic_order": "none"}, "notes_on_the_results": {"notes": ["By Löwdin's projections, Sn's valence shell holds 1.53 s and 2.50 p electrons, of which the p orbital along the axis of Vzz holds 1.07 electrons, and the two across it 0.71 each on average. These counts move charge from anions to cations, so they compare only between sites with like neighbours, and to about 0.03 electron. In our tests such counts followed large changes of a gradient, but not always those of about 10%. In a few test crystals an s electron was worth about +3.6 mm/s of shift, and a p electron −0.4.", "The remaining notes are on the crystal's structure and ground state.", "Another structure of this formula, one from the Materials Project in space group R-3m too but with its atoms arranged differently, lies 28 meV per atom below the crystal."]}, "run_times": {"this_property": ["r²SCAN single point with electric field gradients (7 atoms, 15×15×15 k-mesh): 13 s on 16 vCPUs (AMD EPYC).", "r²SCAN single point with electric field gradients (7 atoms, 12×12×12 k-mesh): 22 s on 4 vCPUs (AMD EPYC).", "r²SCAN single point (7 atoms, 9×9×9 k-mesh): 19 s on 4 vCPUs (AMD EPYC).", "Together these used 6.2 vCPU-minutes."]}}